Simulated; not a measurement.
{"formula": "C3H8MnN2O6", "space_group": "Pna2_1", "property": "refractive index and optical absorption", "method": {"name": "r²SCAN+U+rVV10 by independent particles, moved to HSE06's gap, without excitons, local fields, phonons or spin–orbit coupling", "program": "dft", "known_error": "We have no test on magnets, and in our tests on 54 other crystals with direct gaps over 1.2 eV, it missed the refractive index measured below the gap by 3% on average."}, "notes": ["In a magnet one shift for all transitions is crude, and those within an ion's own shell, which colour many such crystals, are missing.", "The onsets share the error of HSE06's gap. We have no test on such salts of divalent manganese, and in our tests on ten ionic halides without moments, to which it gave 4 to 6 eV, HSE06 was 1.1 to 2.6 eV narrower than the measured band gap.", "Coordinates of k are in the reciprocal axes of the conventional cell.", "The remaining notes are on the crystal's structure and ground state.", "In our tests on oxides of divalent Mn or Ni, the gap in r²SCAN with a U was mostly too narrow, by up to 1.8 eV.", "r²SCAN+U+rVV10 can choose the wrong magnetic order, or give one to a crystal that really has none."], "caution": "The crystal's structure or ground state is in some doubt; see the notes after the results.", "values": {"refractive_index_at_long_wavelengths": 1.55, "electronic_permittivity": 2.4, "refractive_index_at_589_nm": 1.56, "refractive_index_at_589_nm_by_polarisation": {"along a": 1.56, "along b": 1.58, "along c": 1.55}, "birefringence_at_long_wavelengths": 0.024, "birefringence_at_589_nm": 0.025, "abbe_number": 54, "onset_of_direct_absorption_at_1_per_μm_eV": 5.29, "onset_above_band_gap_eV": 0.24, "onset_of_direct_absorption_at_10_per_μm_eV": 6.75, "direct_absorption_at_589_nm_per_μm": 0, "efficiency_of_an_ideal_solar_cell_0.5_μm_thick_by_direct_absorption_percent": 0.0}, "structure": {"cell": {"a": 8.764, "b": 7.828, "c": 11.585}, "sites": [["N", "4a", 0.0589, 0.0053, 0], ["N", "4a", 0.0917, 0.0023, 0.449], ["H", "4a", 0.0471, 0.5663, 0.9823], ["H", "4a", 0.0707, 0.1254, 0.0377], ["H", "4a", 0.0846, 0.1002, 0.3911], ["H", "4a", 0.0698, 0.9114, 0.0625], ["H", "4a", 0.099, 0.8919, 0.4023], ["H", "4a", 0.144, 0.9872, 0.9386], ["H", "4a", 0.1606, 0.1868, 0.7207], ["H", "4a", 0.226, 0.7376, 0.685], ["Mn", "4a", 0.0354, 0.5009, 0.2307], ["C", "4a", 0.0418, 0.4259, 0.9802], ["C", "4a", 0.1778, 0.796, 0.7634], ["C", "4a", 0.2362, 0.2811, 0.6794], ["O", "4a", 0.0158, 0.3537, 0.8855], ["O", "4a", 0.0623, 0.3469, 0.074], ["O", "4a", 0.0595, 0.7313, 0.806], ["O", "4a", 0.1282, 0.7357, 0.1579], ["O", "4a", 0.1842, 0.4265, 0.6571], ["O", "4a", 0.2544, 0.4244, 0.305]], "relaxed_in": "r²SCAN+U+rVV10 (U = 1.7 eV on Mn)", "starting_structure": "a measured one from the Crystallography Open Database"}, "ground_state": {"method": "r²SCAN+U+rVV10", "program": "dft", "energy_above_hull_meV_per_atom": 177, "magnetic_order": "antiferromagnetic"}, "notes_on_the_results": {"notes": ["Every transition is moved up by 1.26 eV, which makes the least direct gap 5.05 eV, as in HSE06. That is also its band gap, to within 0.02 eV.", "The transition across r²SCAN+U+rVV10's least direct gap, at a point near k = (0, 0.43, 0.23), is weak: its Kane energy 2|p|²/m is 0.01 eV, as a mean over polarisations (0.01 along a, 0.02 along b and 0.01 along c). Several states lie at each end, and the Kane energy is summed over those at one end. The first transition at that point whose mean Kane energy is 1 eV or more lies 2.86 eV higher.", "Some polarisation reaches 1 per μm at 5.28 eV, and at 5.39 eV all of them do, a spread of 0.11 eV. By axis, it is first reached at 5.28 eV along a, 5.39 eV along b and 5.28 eV along c. In between, the strongest absorption falls back to 1.2 per μm, at 5.36 eV.", "Up to 12 eV, the mean ε₂, smoothed by 0.1 eV, has peaks of 1.9 at 8.3 eV, 1.4 at 9.8 eV and 1.9 at 11.2 eV.", "The remaining notes are on the crystal's structure and ground state.", "In rougher runs, whose k-points may differ, another magnetic order lies only 2.1 meV per Mn above the one that is given, and has a gap in r²SCAN+U+rVV10 that is about 0.4 eV narrower."]}, "run_times": {"this_property": ["HSE06 single point with band energies (80 atoms, 8 k-points, bands at 6 k-points, spin-polarised): 89 s on 32 vCPUs (AMD EPYC).", "r²SCAN+U+rVV10 single point with independent-particle optics (80 atoms, 72 k-points, 36-point k-mesh for the optics, 374 bands, k·p interpolation between the k-points, spin-polarised): 4.6 min on 16 vCPUs (AMD EPYC).", "r²SCAN+U+rVV10 single point with independent-particle optics (80 atoms, 72 k-points, 1 k-point for the optics, 141 empty bands, spin-polarised): 7.6 min on 16 vCPUs (AMD EPYC).", "Together these used 4.0 vCPU-hours."]}}